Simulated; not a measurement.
{"property": "how strain changes a hop's barrier", "host": "wurtzite ZnO", "formula": "ZnO", "defect": "an interstitial B", "symbol": "B_i", "method": "Plane-wave PAW DFT, in a supercell of 140 sites with one k-point away from Γ, Gaussian smearing of 0.01 eV and no symmetry, at 0 K and without vibrations, dispersion or spin–orbit coupling. The starts are the lowest form and the highest saddle of the lowest path for long-range travel that a search with elastic bands had found in r²SCAN, without strain and with an older build. r²SCAN relaxed the atoms to 0.005 eV/Å without strain, and to 0.01 at each strain of the series. The saddle, to twice those forces, came from a minimum-mode search that tested its curvature and order once but not its ends, and was mostly followed by relaxations across that mode and our own Newton steps along it. HSE06 and PBEsol each moved the atoms again, without strain. Each method has its own lattice and elastic constants, and its cutoff's middle is 570 eV in r²SCAN, 510 eV in HSE06 and 510 eV in PBEsol. Each relaxed cell was searched for lower electronic states. A strained one starts from the unstrained structure and magnetic order, so another form may come lower under strain. Dipoles come from the stress less the perfect supercell's, averaged over the defect's own symmetry. Charged formation energies have Kumagai and Oba's correction, with r²SCAN's static permittivity and its slope in the strain. Their dipoles take the band edge's own slope, in place of the program's estimated offset. A barrier is a plain difference of energies.", "known_error": "This kind missed its check against measurements. The main methods missed five measured migration volumes, all small, by 93% of their mean size on average. Only one was in a host with a gap, germanium, where r²SCAN has the right sign but over twice the size. No saddle's anisotropy was checked. A migration volume can depend on the supercell's size, mostly in oxides and Ge. In r²SCAN a larger supercell changed 13 of 77 migration volumes by over 10% and 0.5 Å³, with a median of 19% among those. Ten of them were among the 32 in oxides, and two among the five in Ge.", "definitions": "Strain and stress are positive in tension. The conventional cell's a lies along x and its b in the plane of x and y, and tensors are listed as xx, yy, zz, yz, xz and xy. The elastic dipole is minus the formation energy's slope in the strain, with the atoms' chemical potentials fixed. The relaxation volume is that energy's slope in the pressure, where 1 Å³ is 6.24 meV/GPa. It's the crystal's change of volume at a fixed number of sites. An atom's listed neighbours are only its nearest, and may leave out bonds that are over about a tenth longer. A charged defect's values depend on where its electrons go, and have the Fermi level tied to the valence band's top unless they name the conduction band. Where a strain splits either edge, dipoles and slopes take its mean. The barrier is the saddle's energy over the lowest form's, which needn't lie beside it, and leaves out the defect's formation. The migration dipole is the saddle's less the mean over the lowest form's orientations, and a positive migration volume means that pressure raises the barrier. Under biaxial strain the crystal is a film on the named plane with a free face, and under uniaxial stress a bar along the named direction with free sides, both by linear elasticity. Slopes are for the printed orientation under each equivalent plane or direction. The series takes at each sign the one that lowers the energy most, as if the defect could turn, and does so for the form and the saddle separately, so it gives the easiest copy of this hop, which needn't be enough for long-range travel. The barrier's slopes hold only while a strain splits the lowest form's orientations by less than kT.", "notes": ["This charge needn't be the stable one at a given Fermi level.", "Without strain, one such path runs only within one plane, or any equivalent one, and the search found none as low that spreads further."], "host_crystal": {"space_group": "P6_3mc", "a_b_c_Å": {"r²SCAN": [3.236, 3.236, 5.211], "HSE06": [3.249, 3.249, 5.221], "PBEsol": [3.23, 3.23, 5.213]}, "volume_per_atom_Å3": {"r²SCAN": 11.81, "HSE06": 11.94, "PBEsol": 11.77}, "bulk_modulus_GPa": {"r²SCAN": 150, "HSE06": 145, "PBEsol": 145}, "elastic_constants_in_r²SCAN_GPa": {"C11": 210, "C12": 130, "C13": 113, "C33": 222, "C44": 38, "C66": 40}, "band_gap_eV": {"r²SCAN": 1.26, "HSE06": 2.52, "PBEsol": 0.72}, "gap_under_pressure_meV_per_GPa": {"r²SCAN": 10.3, "HSE06": 16.1, "PBEsol": 9.9}}, "lowest_form": {"charge": 3, "net_spin_μB": 0, "structure_in_r²SCAN": {"point_group_within_0.1_Å": "3m", "in_words": "One B lies between the sites, with 3 O at 1.39 Å. One O has 1 B at 1.39 Å, and lies 0.49 Å from a site of O, which in the perfect crystal has 4 neighbours at a mean 1.97 Å. The host's other largest moves are O by 0.49 Å, O by 0.49 Å, Zn by 0.39 Å and Zn by 0.38 Å.", "nearest_atoms_Å": ["O 0.00 0.69 0.03", "B 0.00 -0.69 -0.03", "O 1.20 -1.39 0.03", "O -1.20 -1.39 0.03", "Zn -1.91 0.41 0.92", "Zn 0.00 -2.91 0.91"]}, "Bader_charges_and_volumes_in_r²SCAN": "B +2.39 e and 1.5 Å³; O -1.51 e and 13.7 Å³; the perfect host's O -1.29 e and 13.1 Å³; the perfect host's Zn +1.29 e and 10.5 Å³", "elastic_dipole_eV": {"r²SCAN": [26.0, 26.0, 25.7, 0.0, 0.0, 0.0], "HSE06": [25.9, 25.9, 24.5, 0.0, 0.0, 0.0], "PBEsol": [25.4, 25.4, 24.8, 0.0, 0.0, 0.0]}, "relaxation_volume_Å3": {"r²SCAN": 27.6, "HSE06": 28.0, "PBEsol": 27.8}, "relaxation_volume_with_the_Fermi_level_at_the_conduction_band_Å3": {"r²SCAN": 32.6, "HSE06": 35.8, "PBEsol": 32.5}}, "saddle": {"charge": 3, "net_spin_μB": 0, "structure_in_r²SCAN": {"point_group_within_0.1_Å": "1", "in_words": "One B lies between the sites, with 3 O at 1.42 to 1.44 Å. One Zn has 2 O at 1.84 to 1.87 Å and 2 O at 2.10 to 2.12 Å, and lies 0.75 Å from a site of Zn, which in the perfect crystal has 4 neighbours at a mean 1.97 Å. The host's other largest moves are O by 0.86 Å, O by 0.78 Å, Zn by 0.60 Å and Zn by 0.51 Å.", "nearest_atoms_Å": ["Zn 0.67 -0.36 0.87", "B -0.67 0.36 -0.87", "O -1.12 -0.79 -0.16", "O -0.23 0.10 -2.21", "O 0.12 1.38 -0.22", "O 0.28 -0.14 2.65", "O 1.96 -1.13 -0.26", "O -2.41 1.39 -0.61", "Zn -1.60 -1.15 -2.84", "Zn 0.20 -0.10 -5.40"]}, "Bader_charges_and_volumes_in_r²SCAN": "B +2.37 e and 1.5 Å³; Zn +1.27 e and 10.3 Å³", "elastic_dipole_eV": {"r²SCAN": [22.0, 21.4, 23.7, -1.5, 2.9, -0.3], "HSE06": [22.9, 21.8, 24.1, -1.4, 2.9, -0.7], "PBEsol": [21.1, 20.7, 23.1, -1.3, 2.7, -0.2]}, "relaxation_volume_Å3": {"r²SCAN": 23.9, "HSE06": 25.4, "PBEsol": 23.9}, "relaxation_volume_with_the_Fermi_level_at_the_conduction_band_Å3": {"r²SCAN": 28.8, "HSE06": 33.1, "PBEsol": 28.6}}, "hop": {"largest_moves_between_its_ends": "B by (-0.9, 0.7, 0.6) Å", "barrier_eV": {"r²SCAN": 1.24, "HSE06": 1.33, "PBEsol": 1.12}, "migration_dipole_eV": {"r²SCAN": [-3.9, -4.4, -1.8, -1.5, 2.9, -0.3], "HSE06": [-2.8, -3.9, -0.3, -1.4, 2.9, -0.7], "PBEsol": [-4.1, -4.6, -1.6, -1.3, 2.7, -0.2]}, "migration_volume_Å3": {"r²SCAN": -3.5, "HSE06": -2.5, "PBEsol": -3.8}, "slopes_of_the_barrier": {"meV_per_%_of_biaxial_strain": {"(0 0 1)": {"r²SCAN": 65, "HSE06": 64, "PBEsol": 71}}, "meV_per_%_of_strain_under_uniaxial_stress": {"[1 0 0]": {"r²SCAN": 13, "HSE06": 10, "PBEsol": 16}, "[1 1 0]": {"r²SCAN": 23, "HSE06": 31, "PBEsol": 23}, "[0 1 0]": {"r²SCAN": 15, "HSE06": 13, "PBEsol": 18}}}, "classical_rates_with_an_assumed_prefactor_of_1e13_per_s": {"at_400_°C": {"log10_of_hops_per_s": {"r²SCAN": 3.7, "HSE06": 3.1, "PBEsol": 4.6}, "factor_at_1_GPa_of_pressure": {"r²SCAN": 1.5, "HSE06": 1.3, "PBEsol": 1.5}, "range_of_the_methods_in_decades": 1.5}}}, "agreement_of_the_methods": "Each of the defect's volumes and slopes has 3 methods. Of the 9 that aren't close to zero, they agree on every sign, and their range is a median 14% of the largest size.", "series_in_r²SCAN": {"hydrostatic_pressure": {"volume_change_%": [-1.5, 0.0, 1.5], "pressure_GPa": [2.33, 0.0, -2.17], "lowest_form": {"mean_distance_from_B_to_its_3_nearest_O_Å": [1.387, 1.387, 1.387]}, "saddle": {"mean_distance_from_B_to_its_3_nearest_O_Å": [1.431, 1.432, 1.432]}, "barrier_eV": [1.187, 1.242, 1.284]}, "biaxial_strain_on_(0 0 1)": {"strain_%": [-2.0, -1.0, 0.0, 1.0, 2.0], "stress_GPa": [-4.6, -2.27, 0.0, 2.19, 4.27], "volume_change_per_unit_strain": 0.98, "lowest_form": {"mean_distance_from_B_to_its_3_nearest_O_Å": [1.387, 1.387, 1.387, 1.387, 1.386]}, "saddle": {"mean_distance_from_B_to_its_3_nearest_O_Å": [1.429, 1.43, 1.432, 1.432, 1.433]}, "barrier_eV": [1.107, 1.175, 1.242, 1.3, 1.335]}, "uniaxial_stress_along_[1 0 0]_unless_another_is_named": {"strain_%": [-1.0, 0.0, 1.0], "stress_GPa": [-1.21, 0.0, 1.18], "volume_change_per_unit_strain": 0.26, "lowest_form": {"mean_distance_from_B_to_its_3_nearest_O_Å": [1.387, 1.387, 1.387]}, "saddle": {"direction": ["[1 1 0]", null, "[1 0 0]"], "mean_distance_from_B_to_its_3_nearest_O_Å": [1.429, 1.432, 1.431]}, "barrier_eV": [1.221, 1.242, 1.256]}}, "run_times": ["r²SCAN relaxation and search for lower states of the perfect supercell, in the DFT code (140 atoms): 112 s on 8 vCPUs (AMD EPYC).", "r²SCAN relaxation and search for lower states, in the DFT code (141 atoms): 113 s on 8 vCPUs (AMD EPYC).", "r²SCAN relaxations and searches for lower states under strain of the perfect supercell, in the DFT code, 4 runs (140 atoms): 156 to 310 s each on 8 vCPUs (AMD EPYC).", "r²SCAN relaxations and searches for lower states under strain, in the DFT code (141 atoms): 1,167 s on 8 vCPUs (AMD EPYC).", "r²SCAN saddle search and search for lower states, in the DFT code (141 atoms): 903 s on 8 vCPUs (AMD EPYC).", "r²SCAN saddle searches and searches for lower states under strain, in the DFT code (141 atoms): 1,393 s on 8 vCPUs (AMD EPYC).", "HSE06 relaxation and search for lower states of the perfect supercell, in the DFT code (140 atoms): 24 s on one H200.", "HSE06 relaxation and search for lower states, in the DFT code (141 atoms): 24 s on one H200.", "HSE06 saddle search and search for lower states, in the DFT code (141 atoms): 28 s on one H200.", "PBEsol relaxation and search for lower states of the perfect supercell, in the DFT code (140 atoms): 54 s on 8 vCPUs (AMD EPYC).", "PBEsol relaxation and search for lower states, in the DFT code (141 atoms): 118 s on 8 vCPUs (AMD EPYC).", "PBEsol saddle search and search for lower states, in the DFT code (141 atoms): 182 s on 8 vCPUs (AMD EPYC)."]}